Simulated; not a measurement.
{"formula": "Y2RhSbO7", "space_group": "Imma", "property": "electronic permittivity and Born charges", "method": {"name": "HSE06 perturbation theory, with the ions held, on the structure from r²SCAN", "program": "dft", "known_error": "In our tests of HSE06 on 19 crystals without moments, the electronic permittivity was typically 2% from the measured one, and at worst 35% too low."}, "notes": ["The indices and the reflectance, at normal incidence, hold well below the gap and above the vibrations, and the polarisability is by Clausius and Mossotti's relation. A single permittivity is a mean over directions, and the single index and the reflectance follow from the mean electronic permittivity. The principal indices are listed lowest first, and the birefringence is their spread.", "Tensors have x along a and y in the plane of a and b, and a Born tensor is that of the atom at its site's listed position, with a row for each direction of the field. An element's sites are numbered in the structure's order.", "The structure's stability wasn't tested in HSE06.", "The values leave out spin–orbit coupling.", "The remaining notes are on the crystal's structure and ground state.", "In our tests on compounds of Rh, Ir, Pd, Pt or Au with oxygen or a halogen, the gap in r²SCAN was typically 30 to 50% narrower than HSE06's, which may itself be too wide."], "caution": "Some of these results are doubtful; see the notes after them.", "structure": {"cell": {"a": 7.197, "b": 7.319, "c": 10.195}, "sites": [["Y", "4a", 0, 0, 0], ["Y", "4c", 0.25, 0.25, 0.25], ["Rh", "4d", 0.25, 0.25, 0.75], ["Sb", "4b", 0, 0, 0.5], ["O", "4e", 0, 0.25, 0.1286], ["O", "4e", 0, 0.25, 0.4232], ["O", "4e", 0, 0.25, 0.8486], ["O", "16j", 0.2056, 0.0332, 0.6261]], "relaxed_in": "r²SCAN", "starting_structure": "a guess, made by putting other elements into another crystal's structure, and relaxing or resizing it with learned potentials"}, "values": {"electronic_permittivity": 4.53, "refractive_index": 2.13, "principal_refractive_indices": [2.107, 2.108, 2.168], "birefringence": 0.061, "reflectance_below_the_gap": 0.13, "electronic_polarisability_Å3_per_formula_unit": 17.3, "electronic_permittivity_tensor": [[4.7, 0, 0], [0, 4.44, 0], [0, 0, 4.44]], "born_charges_e": [{"site": "Y1", "mean": 3.9, "tensor": [[3.62, 0, 0], [0, 4.01, -0.21], [0, -0.31, 4.07]]}, {"site": "Y2", "mean": 3.9, "tensor": [[3.94, 0, 0.24], [0, 4.02, 0], [0.22, 0, 3.74]]}, {"site": "Rh", "mean": 2.57, "tensor": [[2.33, 0, -1.17], [0, 3.15, 0], [-0.86, 0, 2.24]]}, {"site": "Sb", "mean": 5.1, "tensor": [[5.12, 0, 0], [0, 4.89, 0.05], [0, -0.2, 5.27]]}, {"site": "O1", "mean": -2.6, "tensor": [[-2.69, 0, 0], [0, -2.49, 0], [0, 0, -2.6]]}, {"site": "O2", "mean": -2.38, "tensor": [[-1.79, 0, 0], [0, -3.2, 0], [0, 0, -2.15]]}, {"site": "O3", "mean": -2.12, "tensor": [[-2.97, 0, 0], [0, -1.54, 0], [0, 0, -1.86]]}, {"site": "O4", "mean": -2.09, "tensor": [[-1.89, -0.08, -0.28], [-0.2, -2.21, -0.58], [-0.38, -0.47, -2.18]]}]}, "ground_state": {"method": "r²SCAN", "program": "dft", "energy_above_hull_meV_per_atom": 0, "magnetic_order": "none"}, "notes_on_the_results": {"notes": ["Where the gap without exact exchange is narrow or closed, as it is here, HSE06's electronic permittivity can be far off."]}, "run_times": {"this_property": ["HSE06 single point (22 atoms, 16 k-points): 25 s on 16 vCPUs (Intel Xeon).", "HSE06 DFPT permittivity and Born charges with their ground state (22 atoms, 16 k-points, further k-points of its own for the field's response): 1.7 min on 16 vCPUs (Intel Xeon).", "Together these used 34 vCPU-minutes."]}}